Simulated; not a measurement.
{"formula": "Y4SnGeC", "space_group": "Cmcm", "property": "Mössbauer parameters", "of": {"nucleus": "119Sn"}, "method": {"name": "r²SCAN", "program": "dft", "known_error": "In our tests its isomer shifts missed 27 measured ones by 0.12 mm/s on average, and its splittings were typically a quarter off, and too large for tin(II)."}, "notes": ["The parameters are for atoms at rest. Velocities are for the γ ray of 23.87 keV. The splitting has the sign of eQVzz, for the excited level's tabulated quadrupole moment Q of −132 mb (Stone, IAEA, INDC(NDS)-0833, 2021).", "The isomer shift is against CaSnO₃ or SnO₂, from the density at the nucleus by a straight line that is fitted to the measured shifts of 27 sites. How well it ranks similar crystals hasn't been tested.", "Spin–orbit coupling is left out, which can move the gradients at and beside Sn. In our tests it moved some heavy elements' by next to nothing, and Bi's in Bi₂Se₃ by over half."], "structure": {"cell": {"a": 6.699, "b": 15.576, "c": 6.706}, "sites": [["Y", "4c", 0, 0.0824, 0.25], ["Y", "4c", 0, 0.4104, 0.25], ["Y", "8d", 0.25, 0.25, 0], ["Sn", "4c", 0, 0.6084, 0.25], ["Ge", "4c", 0, 0.8861, 0.25], ["C", "4c", 0, 0.2488, 0.25]], "relaxed_in": "r²SCAN", "starting_structure": "a calculated one from the Alexandria database"}, "values": {"sites": {"Sn": {"isomer_shift_mm_per_s": 1.73, "quadrupole_splitting_mm_per_s": 0.68, "Vzz_1e21_V_per_m2": -8.2, "asymmetry": 0.01, "Vzz_axis": "along b (towards a neighbouring Y)"}}}, "ground_state": {"method": "r²SCAN", "program": "dft", "energy_above_hull_meV_per_atom": 48, "magnetic_order": "none"}, "notes_on_the_results": {"notes": ["By Löwdin's projections, Sn's valence shell holds 1.37 s and 3.44 p electrons, of which the p orbital along the axis of Vzz holds 1.19 electrons, and the two across it 1.13 each on average. These counts move charge from anions to cations, so they compare only between sites with like neighbours, and to about 0.03 electron. In our tests an imbalance of under 0.2 electron followed the gradient poorly. In a few test crystals an s electron was worth about +3.6 mm/s of shift, and a p electron −0.4."]}, "run_times": {"this_property": ["r²SCAN single point with electric field gradients, 2 runs (14 atoms): 11 s (288 k-points) and 17 s (560 k-points) on 16 vCPUs (AMD EPYC).", "r²SCAN single point (14 atoms, 288 k-points): 16 s on 16 vCPUs (AMD EPYC).", "Together these used 12 vCPU-minutes."]}}